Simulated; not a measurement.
{"formula": "ZnRh2O4", "space_group": "Fd-3m", "property": "Seebeck coefficient against doping and temperature", "of": {"carriers": "holes"}, "method": {"name": "Boltzmann equation at a constant relaxation time, on HSE06's bands with spin–orbit coupling, as our own script fitted them to its levels and r²SCAN's", "program": "The DFT code and BoltzTraP2 26.3.1"}, "notes": ["BoltzTraP2 interpolated the bands from 62 k-points that symmetry leaves distinct, and misses further points near the edges by about 2 meV.", "Each mass is that of one parabolic band with as many holes and the same conductivity or Seebeck coefficient.", "While one sign of carrier conducts, the coefficient depends on how the relaxation time changes with energy, and not on its length. The second set of values has scattering in proportion to the density of states, which in doped crystals missed measurements by more, nearly always falling short, and sometimes had the wrong sign.", "Doping only moves the Fermi level in the static crystal's bands, which is crude at 10²¹ per cm³. Phonon drag and polarons are left out, and whether the crystal can be so doped or so heated isn't calculated.", "The remaining notes are on the crystal's structure and ground state.", "The gap of an oxide of Zn, Cd, In or tetravalent Sn in r²SCAN is often half the real one."], "caution": "Some of these results are doubtful; see the notes after them.", "structure": {"origin_choice": 2, "cell": {"a": 8.521}, "sites": [["Zn", "8a", 0.125, 0.125, 0.125], ["Rh", "16d", 0.5, 0.5, 0.5], ["O", "32e", 0.2599, 0.2599, 0.2599]], "relaxed_in": "r²SCAN", "starting_structure": "a measured one from the Crystallography Open Database"}, "values": {"net_doping_per_cm3": [1e+18, 1e+19, 1e+20, 1e+21], "seebeck_coefficient_microvolt_per_K": {"300 K": [758, 560, 363, 177], "600 K": [845, 647, 449, 254], "900 K": [883, 685, 487, 289]}, "seebeck_coefficient_with_scattering_by_density_of_states_microvolt_per_K": {"300 K": [693, 495, 299, 120], "600 K": [786, 588, 390, 198], "900 K": [840, 642, 444, 249]}, "conductivity_over_relaxation_time_1e18_per_ohm_m_s": {"300 K": [0.011, 0.11, 1.1, 10], "600 K": [0.0081, 0.081, 0.81, 7.7], "900 K": [0.0062, 0.062, 0.62, 6.0]}, "fermi_level_below_the_valence_band_top_eV": {"300 K": [-0.16, -0.1, -0.04, 0.03], "600 K": [-0.39, -0.27, -0.15, -0.03], "900 K": [-0.64, -0.47, -0.29, -0.1]}, "conductivity_mass_in_electron_masses": {"300 K": [2.6, 2.6, 2.6, 2.8], "600 K": [3.5, 3.5, 3.5, 3.6], "900 K": [4.5, 4.5, 4.5, 4.7]}, "seebeck_mass_in_electron_masses": {"300 K": [7.7, 7.7, 7.8, 7.9], "600 K": [7.6, 7.6, 7.6, 7.6], "900 K": [6.8, 6.8, 6.8, 6.7]}, "highest_power_factor_over_relaxation_time_1e10_W_per_m_K2_s": {"300 K": 32, "600 K": 50, "900 K": 50}, "doping_at_that_power_factor_per_cm3": {"300 K": 1e+21, "600 K": 1e+21, "900 K": 1e+21}, "seebeck_coefficient_at_that_power_factor_microvolt_per_K": {"300 K": 177, "600 K": 254, "900 K": 289}, "gap_of_these_bands_eV": 2.92}, "ground_state": {"method": "r²SCAN", "program": "dft", "energy_above_hull_meV_per_atom": 0, "magnetic_order": "none"}, "notes_on_the_results": {"notes": ["The bands are r²SCAN's, corrected by a fit to HSE06's own levels at 34 k-points. Near the edges the fit misses a point that is left out of it by about 5 meV, on average.", "The bands have a gap of 2.92 eV, against a gap of 1.39 eV in r²SCAN with spin–orbit coupling.", "Within 0.3 eV of their top, the valence bands have maxima at X (3 valleys, shared by 2 bands) and at W (6 valleys, 0.14 eV lower). Valleys with a barrier of under 15 meV between them count as one.", "The highest power factor is sought among the dopings of 10¹⁷ to 10²¹ per cm³ that give the coefficient the carriers' own sign, and leave the Fermi level within 0.5 eV of the gap. At 300, 600 and 900 K it is still rising at one of those limits."], "on_the_method": {"known_error": "In our only tests with gaps over 1 eV in r²SCAN, on three oxides and TiCoSb, whose gaps reach 2.2 eV, it fell short of all 14 measured coefficients, typically by a third."}}, "run_times": {"this_property": ["r²SCAN+SOC single point with band energies, 3 runs (14 atoms, 4×4×4 k-mesh): from 8 s (bands at 16 k-points) to 16 s (bands at 47 k-points) on 16 vCPUs (AMD EPYC), summing to 36 s.", "r²SCAN+SOC single point with band energies, 2 runs (14 atoms, 4×4×4 k-mesh): 14 s (bands at 4 k-points) and 16 s (bands at 8 k-points) on 4 vCPUs (AMD EPYC).", "Gaussian-process model of a hybrid's correction to the bands, 3 runs: 1 s each on 4 vCPUs (Intel Xeon), summing to 3 s.", "HSE06+SOC single point with band energies, 2 runs (14 atoms, 3×3×3 k-mesh, light settings): 96 s (bands at 12 k-points) and 2.1 min (bands at 18 k-points) on 16 vCPUs (AMD EPYC).", "BoltzTraP2, band interpolation and Boltzmann transport (14 atoms, 14 bands, 62 irreducible k-points): 8 s on 4 vCPUs (Intel Xeon).", "BoltzTraP2, band interpolation and search for valleys (14 atoms, 14 bands, 62 irreducible k-points): 2 s on 4 vCPUs (Intel Xeon).", "Together these used 72 vCPU-minutes."]}}